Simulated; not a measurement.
{"formula": "BaPd3Pt2", "space_group": "P6/mmm", "property": "Bader charges", "method": {"name": "r²SCAN, with Bader's analysis of the density", "program": "our DFT code", "known_error": "In our tests on over 100 crystals, our DFT code's and VASP's mean charges of an element differed by 0.01 e in the median, and by about 0.3 e at most, in perchlorates, where our DFT code's match a calculation with all the electrons."}, "notes": ["A Bader charge is not an oxidation state: in a salt it's usually smaller, and in an alloy it also counts how the atoms share the space.", "Our own script averages the atoms' charges, and gives any maximum of the density on a bond between two like atoms of a non-metal or metalloid to those atoms.", "Electrons between the atoms, as in an electride, count as an atom's unless the density has a maximum there.", "The values leave out spin–orbit coupling."], "structure": {"cell": {"a": 5.632, "c": 4.263}, "sites": [["Ba", "1a", 0, 0, 0], ["Pd", "3g", 0.5, 0, 0.5], ["Pt", "2c", "1/3", "2/3", 0]], "relaxed_in": "r²SCAN", "starting_structure": "a calculated one from the Open Quantum Materials Database"}, "values": {"mean_charges_e": {"Ba": 1.34, "Pd": -0.14, "Pt": -0.46}, "mean_basin_volumes_Å3": {"Ba": 23.4, "Pd": 18.1, "Pt": 19.7}}, "ground_state": {"method": "r²SCAN", "program": "our DFT code", "energy_above_hull_meV_per_atom": 78, "magnetic_order": "none"}, "run_times": {"this_property": ["Our DFT code, r²SCAN single point with Bader charges (6 atoms, 972 k-points): 11 s on 4 vCPUs (AMD EPYC)."]}}